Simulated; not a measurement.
{"formula": "Ba3SnN", "space_group": "P6_3/mmc", "property": "phonon-limited electrical resistivity", "method": {"name": "An attempt at harmonic phonons and their coupling to the electrons by linear response in r²SCAN, without spin–orbit coupling, and then at the Boltzmann equation, whose result our own script scales to the converged plasma energy", "program": "dft", "known_error": "In our tests it gave 0.35 to 1.6 times the measured resistivities of 37 compounds, and typically 0.85 times."}, "notes": ["The second relaxation and the linear response have no dispersion forces."], "caution": "Some of these results are doubtful; see the notes after them.", "values": {"resistivity_300K_microohm_cm": null}, "structure": {"cell": {"a": 7.641, "c": 6.657}, "sites": [["Ba", "6h", 0.8417, 0.6834, 0.25], ["Sn", "2c", "1/3", "2/3", 0.25], ["N", "2a", 0, 0, 0]], "relaxed_in": "r²SCAN+rVV10", "starting_structure": "a calculated one, made by putting other elements into a structure from the Materials Project or the Crystallography Open Database and relaxing it with the learned potential PET-OMat"}, "ground_state": {"method": "r²SCAN+rVV10", "program": "dft", "energy_above_hull_meV_per_atom": 13, "magnetic_order": "ferromagnetic"}, "notes_on_the_results": {"notes": ["No value is given. The ground state has moments, which a run in PBEsol didn't keep, and this calculation is of the crystal without them.", "The run's numbers follow all the same. They may be far off.", "The DFT code relaxed the crystal again in r²SCAN, where its volume is 2.4% larger. Linear response gave its harmonic phonons and their coupling to the electrons, on a mesh that stands for a supercell 13 Å wide. The electrons' smearing of 0.4 eV, with which the phonons were calculated, can hide a weak charge-density wave. For the sums over the Fermi surface, the phonons and their coupling were interpolated onto a much denser mesh.", "By the Boltzmann equation, phonons give a perfect crystal 86.0 μΩ cm at 300 K, as the inverse of its mean conductivity. It is 82.9 in the plane of a and b, and 92.9 along c.", "Carriers, in r²SCAN: a plasma energy of 2.37 eV, 1.10 states per eV per atom at the Fermi level, and a root mean square speed of 0.26 × 10⁶ m/s. The plasma energy is a root mean square over directions. It is 2.41 in the plane of a and b, and 2.29 along c. The density of states is averaged over much less than 0.1 eV, and a mean over that range differs from it.", "Scattering: λ = 0.40, and λ_tr = 0.40 with each collision counted by how much it turns the current. Half of λ_tr comes from phonons under 7.5 meV. The lifetime, by Drude's formula, is 10.1 fs.", "In μΩ cm, the resistivity is 1207 λ_tr over the square of the plasma energy in eV, times 0.98 for how fully 300 K excites the phonons, and times 1.02 for the rest: the current favours the states that scatter least, and the bands change within kT of the Fermi level. With only the temperature and the phonons' excitation changed, as in Ziman's formula, it rises by 0.347% per K at 300 K, and falls to 18.4 μΩ cm at 77 K, where that formula errs high. Half of the resistivity at 77 K comes from phonons under 6.8 meV.", "The mean free path, weighted by the current, is 3.40 nm. A square wire 8 nm wide along the best of three directions at right angles would have 109 μΩ cm, if its walls scatter every electron diffusely. Wires in other directions may differ: in our two tests on cubic metals, they gave up to 7% more in NiAl, and about twice as much in ReO₃.", "By Drude's formula, the resistivity is scaled from the plasma energy on the Fermi surface's mesh to the converged one. The mean free path isn't scaled, and its change with the mesh isn't given. With an eighth of the points on the mesh for the Fermi surface, the resistivity comes out within 1%, and the wire's differs by 1%. The full mesh's density of states is within 3% of the converged one. The phonons' own mesh wasn't refined.", "The Fermi level lies on a narrow peak, where the density of states is 26% above its mean over about 0.2 eV either way. The smeared phonons don't feel that peak, and scattering would wash it out, so λ may be too high.", "The remaining notes are on the crystal's structure and ground state.", "DFT often gives a metal weak moments that the real one lacks, so this one's may not be real."]}, "run_times": {"this_property": ["r²SCAN single point, 2 runs (10 atoms): 11 s (36 k-points) and 24 s (392 k-points) on 4 vCPUs (Intel Xeon).", "r²SCAN relaxation (10 atoms, 150 k-points, 5 steps): 17 s on 16 vCPUs (Intel Xeon).", "r²SCAN DFPT electron–phonon coupling with its ground state, Boltzmann resistivity and Eliashberg equations (10 atoms, 4×4×4 k-mesh, 2×2×2 q-mesh, 12×12×12 fine k- and q-mesh): 16 min on 16 vCPUs (Intel Xeon).", "Together these used 4.3 vCPU-hours."]}}